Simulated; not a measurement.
{"fragment": "SiHOC(CH3)(CHC(CH3)(O))", "formula": "SiC5H8O2", "face": "Cu(111)", "about": "Part of a network of reactions for the thermal atomic layer deposition of Cu on itself. The slab was cut from the crystal at rev-vdW-DF2's lattice (a = 3.608 Å), and is 6.2 Å thick, with its lowest 50% of atoms held. In rev-vdW-DF2's tests of this slab with Cl, CO and an adatom, a finer k-mesh than the energies' moved an energy of adsorption by up to 0.02 eV (1.4%), a wider cell (where the site was the same) by 0.03 eV (2.2%), and more held layers by 0.04 eV (3.0%), where the percentages are of those energies' mean size.", "method": "Plane-wave PAW DFT. rev-vdW-DF2 made the structures and vibrations, from starts that learned potentials proposed, and r²SCAN+rVV10, optB88-vdW and RPBE are single points on those structures. optB88-vdW is close kin to rev-vdW-DF2, so their agreement shows little, and RPBE has no dispersion, so it binds large fragments too weakly. A star marks what is adsorbed. Each fragment is alone in its cell on a clean face, where a film that grows is crowded and rough. Energies are electronic, with no zero-point energy unless they say so. The slab is Cu64, with its lowest 32 atoms held, in a cell of 0.90 nm² by 25 Å, with a dipole correction. Its k-mesh is 2×2 shifted for structures and 4×4 shifted for energies, which are extrapolated from a Gaussian smearing of 0.2 eV. Each energy had a search for lower electronic states. rev-vdW-DF2's also tested for a magnet, and the other methods have spin only where it found one. Free molecules and solids were relaxed in rev-vdW-DF2 too, in cells and meshes of their own, and each method has one cutoff for them and the slab. Atoms count as bonded within 1.22 times the sum of their covalent radii plus 0.1 Å, and hollows of different stacking aren't told apart. Wavenumbers are with the slab held still, so by the reduced mass the stretch of a bond to one of its atoms is too low, by up to about half where that atom is much the lighter.", "search": "The learned potential PET-MAD relaxed 112 starts, which were made by docking it at random sites. It then tried 96 changes to the lowest. Another learned potential relaxed 144 more starts. DFT relaxed 5 of the proposed structures.", "known_errors": ["Against 9 binding energies of H, O and small molecules on Ru, Rh and Ir, derived from measurements, the mean absolute error was 0.33 eV (29% of the mean size) in rev-vdW-DF2, 0.49 (43%) in r²SCAN+rVV10, 0.33 (29%) in optB88-vdW and 0.29 (25%) in RPBE. In rev-vdW-DF2, all of them were too strong. RPBE's error is mostly that of NH₃ and two alkanes, which it binds too weakly or not at all. In rev-vdW-DF2, 7 differences between them of over 0.2 eV (0.61 on average) were 25% off, and 100% had the right sign. So rev-vdW-DF2 missed our pass mark (0.2 eV and 25%, with differences under 50% off and 85% right in sign). Trends between faces are barely tested. No measured case had a halogen, a precursor or a large ligand, or was on Mo or a compound.", "A random 75 early fragments were searched again, about three times as hard and from another seed. In rev-vdW-DF2 that found a state over 0.1 eV lower (3% of a mean formation energy) in 6 of them, by at most 0.8 eV. The larger ones among them had had about 50 to 65 starts on PET-MAD, where later ones have 112."], "first_starts_that_became_something_else_on_PET-MAD": {"cyclo[C(CH3)CHC(CH3)OSiHO]*": 7, "cyclo[C(CH3)CHC(CH3)OSiO]* + H*": 3}, "formation_energy_eV": {"reaction": "5 CH4(g) + 2 H2O(g) + SiH4(g) → SiHOC(CH3)(CHC(CH3)(O))* + 10 H2(g)", "rev-vdW-DF2": 4.37, "r²SCAN+rVV10": 4.7, "optB88-vdW": 4.19, "RPBE": 6.73, "range": "2.54 eV, 51% of their mean size (0.51 eV without RPBE)", "signs": "agree"}, "in_rev-vdW-DF2": {"bonded": "O to 1 Cu; Si to 3 Cu", "bonds_to_the_slab_Å": {"O6–Cu(s)": [2.09], "Si15–Cu(s)": [2.31, 2.34, 2.5]}, "own_bonds_Å": {"C1–C5": 1.5, "C5–O6": 1.26, "C5–C7": 1.44, "C7–C9": 1.37, "C9–C10": 1.49, "C9–O14": 1.34, "O14–Si15": 1.72, "Si15–H16": 1.5}, "bader_charge_e": 0.03, "bader_charges_e": {"C1": -0.0, "C5": 0.84, "O6": -1.12, "C7": -0.07, "C9": 0.59, "C10": 0.02, "O14": -1.34, "Si15": 1.49}, "work_function_eV": {"clean": 5.02, "with_it": 3.97}, "d_band_centre_of_the_bonded_atoms_when_clean_eV": -2.44, "largest_move_of_a_slab_atom_Å": 0.12, "wavenumbers_cm-1": "32 55 64 68 83 102 131 143 178 206 213 244 254 344 403 431 471 530 532 591 667 785 802 821 921 991 992 1007 1018 1195 1285 1314 1334 1354 1398 1409 1419 1435 1495 1552 2071 2912 2917 2980 3009 3018 3057 3091", "poses_and_their_eV_above_it_on_the_structures_mesh": [["O to 1 Cu; Si to 3 Cu", 0.0], ["O to 1 Cu; Si to 3 Cu", 0.02], ["O to 1 Cu; Si to 3 Cu", 0.06], ["O to 1 Cu; Si to 3 Cu", 0.13]], "structure_Å": "C1 0.00 0.00 3.73; H2 -0.59 0.03 4.66; H3 -0.27 -0.91 3.16; H4 1.07 -0.08 3.97; C5 -0.20 1.20 2.85; O6 0.77 1.54 2.13; C7 -1.42 1.97 2.81; H8 -1.28 2.99 2.43; C9 -2.69 1.64 3.20; C10 -3.22 0.31 3.60; H11 -4.03 0.04 2.90; H12 -2.47 -0.49 3.59; H13 -3.68 0.37 4.60; O14 -3.65 2.58 3.16; Si15 -4.36 3.46 1.87; H16 -5.24 4.27 2.78; Cu(s) 0.63 2.06 0.12; Cu(s) -3.19 4.29 0.06; Cu(s) -4.53 2.04 0.03; Cu(s) -5.80 4.26 -0.01"}, "run_times": ["a search for a fragment's poses with the learned potential PET-MAD (80 atoms): 822 s on 16 vCPUs (Intel Xeon).", "relaxations with a learned potential, and not DFT (80 atoms): 36 s on one shared H100.", "rev-vdW-DF2 relaxation of a slab, 6 runs (64 to 80 atoms): 33 to 962 s each on 16 vCPUs (AMD EPYC, Intel Xeon).", "rev-vdW-DF2 single point on a slab, with a search for lower electronic states, 3 runs (64 to 80 atoms): 22 to 469 s each on 16 vCPUs (AMD EPYC).", "r²SCAN+rVV10 single point on a slab, with a search for lower electronic states, 2 runs (64 to 80 atoms): 210 to 562 s each on 16 vCPUs (AMD EPYC, Intel Xeon).", "optB88-vdW single point on a slab, with a search for lower electronic states, 2 runs (64 to 80 atoms): 73 to 128 s each on 16 vCPUs (Intel Xeon).", "RPBE single point on a slab, with a search for lower electronic states, 2 runs (64 to 80 atoms): 50 to 72 s each on 16 vCPUs (AMD EPYC).", "rev-vdW-DF2 force constants of an adsorbate by finite differences in the DFT code, 3 runs (80 atoms): 417 to 474 s each on 16 vCPUs (AMD EPYC)."]}